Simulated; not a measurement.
{"what": "the F 1s, Si 2p and O 1s XPS lines at a defect", "defect": "a dangling bond on Si, backed by three O", "passivant": "F", "place": "3.1 Å into the amorphous SiO₂ from interface 1, Si(001) under SiO₂", "stack": "SiO₂ on Si(001)", "series": ["XPS lines: one dangling bond's passivants (at H139, a dangling bond on Si, backed by three O) in a stack of SiO₂ on Si(001), by the passivant", "XPS lines: F on the dangling bonds in a stack of SiO₂ on Si(001)"], "model": "The clean cell has 258 atoms and is 12.2 × 12.2 Å in the plane. It repeats 18 Å of Si and 12 Å of amorphous SiO₂, with no vacuum. In the plane the Si has r²SCAN's lattice constant (a = 5.444 Å). The film is one small, fully bonded network of about 2.3 g/cm³, which stands in for the glass. The channel's atoms with one, two and three bonds to O number 2, 6 and 2 at interface 1, and 4, 5 and 2 at interface 2. The cell is one of 48 networks that were annealed by switching bonds under a model of springs, with six H atoms on chosen sorts of site. The learned potential PET-MAD relaxed the lowest, and r²SCAN chose among eight for a low energy, a clean gap, a small field in the channel and a usual density. The cell was aged until 47 anneals and pushes with PET-MAD proposed nothing that r²SCAN put 0.01 eV lower. r²SCAN then relaxed its atoms and its period. A real interface has many local structures, and this is only one.", "method": "XPS binding energies by ΔSCF in VASP 6.6.1, with plane waves to 420 eV and PAW potentials, in the screened hybrid HSE06, the meta-GGA r²SCAN and the GGA PBEsol, each self-consistent. A binding energy is the total energy with one core electron taken from one atom, less the ground state's, with the atoms held. The valence electrons relax about the hole. The hole is spherical and has no spin, and the other core electrons are frozen, so there are no multiplets, spin–orbit splittings, satellites or widths. The structures were relaxed beforehand in our DFT code's HSE06. The runs have the one k-point (¼, ¼, ¼). The electron leaves the cell, and the hole's periodic images are removed by this study's own solution of Komsa and Pasquarello's model, with the layers' calculated optical permittivities. That leaves a lone hole at its nearest interface, with the thick layer on each side going on for ever, and with any layer of under 8.5 Å between them as it is. No layer has free carriers. The defect has the lowest form that a search found near its site, from starts that were built by rule or proposed by learned potentials. It's named as it was built, and its bonds show what it became. Only a few of the added and near atoms have a hole. Most near ones were picked for a bond to an added atom or for the largest change of their potential in our DFT code, so they aren't typical. Each charge has the spin that a search for lower electronic states found in our DFT code, and keeps it with the hole. Of the charges that stayed at the defect, those given are up to three that HSE06 has lowest as the Fermi level crosses the gap of Si, with the one at its top, and the neutral one of a bare O vacancy. None under −4 was tried, and those over +4 only for some impurities and added protons. The defect's own images are removed by that model too, with static permittivities, and its cell is lined up with the clean stack at the far atoms. The PAW files are F, H, O and Si_GW. VASP's warning from BRMIX comes once, as a charged cell's run starts from neutral atoms' densities, and is harmless there. Where mixing didn't settle, a run went on by direct minimisation, and any error from FEXCP is that first try's.", "known_errors": "Against measurements, this study's HSE06 values (r²SCAN's at metals) were off on average by 0.32 eV (28.4%) in 55 shifts of atoms at interfaces or defects (with the right sign in 50 of the 51 of 0.3 eV or more), 0.33 eV (12.1%) in 16 shifts between layers (with the right sign in 16 of the 16 of 0.3 eV or more) and 0.42 eV (42% of a typical shift of 1 eV) in 38 lines counted from another element's or from a metal's Fermi level. Our marks are 25% with nine right signs in ten for each of the first two groups, and 0.5 eV for the third. By those, the first misses. Without GeO₂'s values, whose miss led us to change Ge's PAW file, the first group was 0.29 eV (26.6%) off, and the first misses. 49 more measured values have no calculated one. A measured peak's assignment to a bonding is itself often inferred, and some were measured on another shell, as Ga's and Ge's 3d. Of the shifts in the first two groups, Si's 36 were 0.20 eV (10.8%) off; O's 12 were 0.50 eV (32.1%) off. As a test of the frozen core, HSE06's shifts between gas molecules were set against all-electron ΔSCF in PySCF: F 1s was, on average over 9 shifts, 0.05 eV (3%) off, mostly too large; Si 2p was, on average over 5 shifts, 0.26 eV (12%) too large; O 1s was, on average over 15 shifts, 0.02 eV (1%) off. In r²SCAN, a cell of twice the area moved six shifts in three clean stacks by up to 0.04 eV (4% of a shift of 1 eV), and a 4 × 4 mesh of k-points by up to 0.01. A shift between two layers includes this model's interface dipole. Its error can only be judged from the band offsets, which have the functional's own error too. In our DFT code's HSE06 its barrier for holes from Si into amorphous SiO₂, as a mean over its interfaces, is 0.74 eV (17%) under the median of 4 laboratories' measurements. Over this study's defects the size checks average 0.02, 0.03 and 0.07 eV at charges 0, ±1 and ±2 (about 9, 3 and 6% of the initial-state changes), though far-reaching forms have none. At ±3 and ±4, where few have one, the correction for the defect's images averages 0.4 eV (25%). No higher charge has one, so those are the least sure. ", "conventions": "A shift is positive where the binding energy is higher, and counts from a layer's mean line in the clean stack: Si 2p from that of the Si and O 1s from that of the amorphous SiO₂. A mean line is that of the layer's regular inner atoms, with their mean initial state and the mean screening of up to three of them. A shift's initial-state part is that of the core's Kohn–Sham level in the ground state, and its final-state part is the rest, which comes from how the hole is screened. Each binding energy is calculated as a difference from the same line in a gas, and put on an absolute scale by the measured F 1s at 694.23 eV in HF (as given in Huang, J. Chem. Theory Comput., 20, 7990, 2024), Si 2p at 107.3 eV in SiH₄ (as given in Ozaki, arXiv:1607.05544, 2016) and O 1s at 539.9 eV in H₂O (as given in Huang, J. Chem. Theory Comput., 20, 7990, 2024). A shift uses no measured value. The valence edge of Si is its bulk's, at the layer's middle in the clean stack, in each functional's own bands, and a crystal's includes spin–orbit coupling. Its distance from this cell's last filled level is our DFT code's, with r²SCAN's for PBEsol. A measurement from the Fermi level is higher by that level's height over the edge. An IAO charge is an atom's charge in our DFT code's intrinsic atomic orbitals, in HSE06, without the hole. Atoms keep their numbers in the clean stack. A depth counts from the plane that divides two layers, which an interface's own atoms can lie on either side of. Both interfaces are Si(001) under SiO₂. Added atoms follow the last. A change is an atom's binding energy with the defect, less its own in the clean stack. Places in Å count from the defect's centre, with z across the layers.", "mean_lines_of_the_clean_stack": [{"line": "Si 2p", "layer": "Si", "inner_atoms": 90, "of_which_a_hole_counts_in_the_mean": 1, "shift_eV": "the zero", "Si 2p binding energy from the valence edge of Si, eV": {"HSE06": 99.15, "r²SCAN": 99.29, "PBEsol": 99.62}, "standard_deviation_of_their_initial_state_shifts_in_PBEsol_eV": 0.07, "slope_of_the_layer's_initial_state_shifts_along_z_in_PBEsol_eV_per_nm": 0.03, "part of the line that is screening by the other layers, in the continuum model, eV": 0.02}, {"line": "Si 2p", "layer": "amorphous SiO₂", "inner_atoms": 23, "of_which_a_hole_counts_in_the_mean": 3, "shift_eV": {"HSE06": 4.09, "r²SCAN": 4.21, "PBEsol": 3.82}, "Si 2p binding energy from the valence edge of Si, eV": {"HSE06": 103.24, "r²SCAN": 103.5, "PBEsol": 103.43}, "standard_deviation_of_their_initial_state_shifts_in_PBEsol_eV": 0.13, "slope_of_the_layer's_initial_state_shifts_along_z_in_PBEsol_eV_per_nm": 0.11, "part of the line that is screening by the other layers, in the continuum model, eV": -0.22}, {"line": "O 1s", "layer": "amorphous SiO₂", "inner_atoms": 42, "of_which_a_hole_counts_in_the_mean": 3, "shift_eV": "the zero", "O 1s binding energy from the valence edge of Si, eV": {"HSE06": 532.3, "r²SCAN": 532.63, "PBEsol": 532.79}, "standard_deviation_of_their_initial_state_shifts_in_PBEsol_eV": 0.1, "slope_of_the_layer's_initial_state_shifts_along_z_in_PBEsol_eV_per_nm": 0.11, "part of the line that is screening by the other layers, in the continuum model, eV": -0.22}], "the_same_atoms_in_the_clean_stack": [{"atom": "Si138", "place": "3.1 Å into the amorphous SiO₂ from interface 1", "bonds_angstrom": {"H139": 1.46, "O241": 1.616, "O177": 1.62, "O176": 1.642}, "iao_charge": 1.56, "Si 2p shift, eV": {"HSE06": 3.31, "r²SCAN": 3.43, "PBEsol": 3.08}, "parts_of_PBEsol's_shift_eV": {"initial_state": 0.91, "final_state": 2.17}}, {"atom": "O176", "place": "1.9 Å into the amorphous SiO₂ from interface 1", "bonds_angstrom": {"Si148": 1.635, "Si138": 1.642}, "bond_angles_degrees": [136], "iao_charge": -0.92, "O 1s shift, eV": {"HSE06": -0.65, "r²SCAN": -0.65, "PBEsol": -0.66}, "parts_of_PBEsol's_shift_eV": {"initial_state": -0.01, "final_state": -0.65}}], "with_the_defect": [{"charge": "0", "net_spin_moment_mu_B": 0, "Fermi levels at which our DFT code's HSE06 has it lowest of the charges that stayed at the defect, in eV over the valence edge of Si where that layer comes nearest, in a gap of 1.13 eV": [0.0, 1.13], "place": "2.9 Å into the amorphous SiO₂ from interface 1", "new_bonds_angstrom": {"Si138–F259": 1.58}, "atoms_with_a_hole": [{"atom": "F259", "which": "added", "place": "2.7 Å into the amorphous SiO₂ from interface 1", "bonds_angstrom": {"Si138": 1.579}, "iao_charge": -0.54, "F 1s binding energy from the valence edge of Si, eV": {"HSE06": 686.64, "r²SCAN": 686.99, "PBEsol": 687.09}}, {"atom": "Si138", "which": "bonded to the added F", "place": "3.2 Å into the amorphous SiO₂ from interface 1", "bonds_angstrom": {"F259": 1.579, "O241": 1.597, "O177": 1.605, "O176": 1.62}, "iao_charge": 1.9, "Si 2p shift, eV": {"HSE06": 4.38, "r²SCAN": 4.47, "PBEsol": 4.05}, "parts_of_PBEsol's_shift_eV": {"initial_state": 1.71, "final_state": 2.34}, "change_eV": {"HSE06": 1.06, "r²SCAN": 1.04, "PBEsol": 0.97}, "parts_of_PBEsol's_change_eV": {"initial_state": 0.8, "final_state": 0.17}}, {"atom": "O176", "which": "2.0 Å from the defect's centre", "place": "1.9 Å into the amorphous SiO₂ from interface 1", "bonds_angstrom": {"Si138": 1.62, "Si148": 1.647}, "bond_angles_degrees": [137], "iao_charge": -0.92, "O 1s shift, eV": {"HSE06": -0.25, "r²SCAN": -0.27, "PBEsol": -0.29}, "parts_of_PBEsol's_shift_eV": {"initial_state": 0.26, "final_state": -0.55}, "change_eV": {"HSE06": 0.4, "r²SCAN": 0.38, "PBEsol": 0.37}, "parts_of_PBEsol's_change_eV": {"initial_state": 0.28, "final_state": 0.09}}], "near_atoms_angstrom": {"F259": [-0.72, -0.24, -0.21], "Si138": [0.72, 0.24, 0.21], "O241": [1.44, -1.04, 0.83], "O177": [0.56, 1.38, 1.33], "O176": [1.48, 0.85, -1.09], "H141": [-1.03, -2.29, 0.53], "Si148": [1.8, 2.34, -1.7], "O140": [-1.02, -3.13, 0.99], "Si157": [1.55, 2.16, 2.34], "Si167": [2.46, -1.92, 1.71], "O256": [-1.53, 1.79, -2.71], "O207": [0.4, 3.2, -1.66], "O247": [-2.01, 2.99, -0.46], "O182": [-0.46, -0.33, -3.59], "Si166": [-1.21, 3.11, -1.86], "O183": [0.29, -2.73, -2.75], "O208": [3.07, 2.09, 1.75], "O232": [2.83, 3.09, -0.7], "O253": [3.94, -1.36, 1.42]}, "PBEsol's initial-state changes of the near atoms' lines, with no hole, eV": {"Si138 2p": 0.8, "O241 1s": 0.21, "O177 1s": 0.26, "O176 1s": 0.28, "Si148 2p": 0.12, "O140 1s": 0.13, "Si157 2p": 0.12, "Si167 2p": 0.04, "O256 1s": -0.01, "O207 1s": 0.04, "O247 1s": 0.0, "O182 1s": -0.02, "Si166 2p": 0.01, "O183 1s": -0.08, "O208 1s": 0.09, "O232 1s": 0.07, "O253 1s": 0.02}}], "agreement_of_the_functionals_on_the_changes": {"margin": 0.1, "all methods": {"on_each_atom's_sign": {"agree": 2, "disagree": 0}, "on_each_pair's_order": {"agree": 1, "disagree": 0}}, "r²SCAN against HSE06": {"on_each_atom's_sign": {"agree": 2, "disagree": 0}, "on_each_pair's_order": {"agree": 1, "disagree": 0}, "mean_difference": -0.02, "mean_absolute_difference_as_percent_of_the_mean_size": 2.7, "mean_absolute_difference_in_changes_between_atoms_as_percent_of_their_mean_size": 0.0}, "PBEsol against HSE06": {"on_each_atom's_sign": {"agree": 2, "disagree": 0}, "on_each_pair's_order": {"agree": 1, "disagree": 0}, "mean_difference": -0.06, "mean_absolute_difference_as_percent_of_the_mean_size": 8.2, "mean_absolute_difference_in_changes_between_atoms_as_percent_of_their_mean_size": 9.1}}, "median minutes for one hole on 32 CPUs, with each functional starting from the last one's orbitals": {"PBEsol": 4.5, "r²SCAN": 5.2, "HSE06": 20.6}, "run_times": ["single points of the ground state in VASP, in PBEsol, then r²SCAN, then HSE06, 2 runs (258 atoms): 2,171 to 2,904 s each on 32 vCPUs (AMD EPYC, Intel Xeon).", "single points with a core hole in VASP, in PBEsol, then r²SCAN, then HSE06, 12 runs (258 atoms): 1,525 to 2,900 s each on 32 vCPUs (AMD EPYC, Intel Xeon)."]}